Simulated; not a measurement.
{"material": "amorphous SiO₂/largely crystalline HfO₂ with an oxide layer of 50% Tb and 50% W", "family": "dipole layers between amorphous silica and largely crystalline hafnia", "design": {"dopant": "W", "codopant": "Tb", "share": 50}, "added_cations_1e14_per_cm2": {"Tb": 3.63, "W": 3.63}, "method": "Learned potentials made this structure. NEP89 quenched the two films, and PET-MAD relaxed them, and then, with every mass set to 25 u, melted the middle of the stack at 5000 K, held it at 3200 K for 4.5 ps, cooled it to 1400 K in 9 ps and then to 100 K, and relaxed it. r²SCAN in our DFT code at 500 eV (PAW, Γ point, dipole correction) then relaxed it for up to 12 steps, towards 0.12 eV/Å. Atoms tagged 0 stayed where the potentials put them, and those tagged 2 moved as one body. The undoped stacks' and crystalline oxides' values were calculated beforehand in our DFT code, with the same PAW files. A threshold shift is the vacuum step of a blank, which is the same stack with a layer of HfO₂, less this stack's. The learned potential is poor for open 4f shells, so it melted Y in place of Tb, and only the DFT relaxation tells the two apart. There Tb is trivalent, with its 4f electrons held in the core, so their levels are left out of the gap.", "check_against_measurements": "This method missed its check: for six elements, differences between mean shifts were 0.32 V off, where 0.25 was allowed and predicting no change gives 0.44. That supports a large change's direction, and not its size. The other quantities are unchecked. No measured shift was compared for Tb. No measured shift was compared for W.", "limits": "There is no silicon channel, gate metal or fixed charge, and the layer was put at the interface by hand. The potentials have no explicit long-range electrostatics. PET-MAD's energies favour large dipoles more than r²SCAN's do, so it probably exaggerates differences between layers. The slab's free faces can set its gap. The melt's height is fixed by an assumed volume for each oxide, which the added thickness mostly repeats.", "note": "This is one small glass. Its step scatters from glass to glass by 0.6 to 1.2 V, depending on the layer, so only the mean of many is a prediction. A state's shares are as our DFT code divides it among the atoms, and another division would give other shares.", "caution": "Some of these results are doubtful; see the notes after them.", "zero_of_the_shifts": "The blank only adds HfO₂ to HfO₂, which should shift nothing, yet its vacuum step lies 0.26 ± 0.05 V from that of the stack with no layer, for an unknown cause. So the zero of these shifts is unsure by about that much, and those from the blank were mostly more negative than the measured ones. This layer's mean shift is negative from the blank and positive from the stack with no layer, so the calculation doesn't show which way it moves a threshold.", "threshold_shift_of_all_cells_V": {"mean": -0.208, "standard_error": 0.063, "cells": 125, "mean_from_the_stack_with_no_layer": 0.048}, "r2SCAN": {"vacuum_step_hafnia_less_silica_eV": -0.616, "slab_gap_eV": 3.1, "highest_filled_state_shares": {"O": 0.95, "Si": 0.0, "Hf": 0.04, "W": 0.0, "Tb": 0.0}, "lowest_empty_state_shares": {"O": 0.36, "Si": 0.0, "Hf": 0.06, "W": 0.58, "Tb": 0.0}, "threshold_shift_V": -1.003, "largest_force_left_eV_per_angstrom": 0.069, "dopants": {"Tb": {"effective_coordination_number": 5.52, "oxygen_bond_angstrom": 2.276, "share_of_its_oxygens_on_Si": 0.57, "share_of_its_oxygens_on_Hf": 0.29}, "W": {"effective_coordination_number": 4.39, "oxygen_bond_angstrom": 1.832, "share_of_its_oxygens_on_Si": 0.25, "share_of_its_oxygens_on_Hf": 0.5}}, "Si_O_Si_bridges": 41, "oxygens_on_one_Si": 14, "O_O_bonds": 0}, "structure_from_the_learned_potentials": {"cell_angstrom": [10.5, 10.5, 30.0], "elements": "O O O O O O Si Si O Si Si O Si Si O O O Si O O O O O Si O Si O O O O O O Si O O Si Si Si O Si O O O O Si O O O Si O O Si Si Si O Si O O O Si O Si O O O Si O O O Si O O O Hf O Hf O O Hf O O O O O Hf Hf O O O O O O Hf O Hf O O O O Hf O O O O O O Hf Hf Hf Hf O O Hf O O O Hf Hf O O O Hf O O O Hf Hf Hf O Hf O O O Hf Hf O O Hf O O O O O Hf O O W O O W Tb O O W Tb O O O O Tb O O O O O O W O Tb O", "tags": "01001011010111000000111110000110010111011001010100001110001000111111111121122112221212221211211211112221111212112222212221212222212112111211211111111111111111111111111111", "positions_angstrom": [[6.141, 8.973, 7.359], [0.919, 3.993, 12.221], [9.391, 1.949, 9.119], [10.166, 5.298, 6.313], [1.193, 7.888, 9.915], [6.963, 2.756, 8.472], [8.311, 3.203, 9.274], [9.83, 1.192, 17.358], [1.742, 6.793, 5.541], [4.613, 8.669, 10.429], [8.683, 5.002, 6.919], [8.518, 10.443, 11.152], [0.916, 5.318, 11.261], [4.841, 4.619, 16.724], [5.403, 3.307, 6.514], [3.148, 7.397, 7.718], [1.824, 9.548, 8.042], [3.17, 6.574, 6.313], [3.683, 3.306, 8.491], [4.172, 9.455, 9.108], [5.902, 9.298, 11.208], [6.052, 3.417, 12.903], [8.151, 7.795, 11.619], [3.232, 3.862, 9.996], [4.89, 7.135, 10.186], [0.199, 6.823, 6.063], [8.494, 9.266, 6.635], [4.538, 7.1, 5.585], [6.724, 8.22, 5.064], [1.152, 1.316, 12.466], [1.64, 6.59, 12.01], [7.877, 6.436, 6.698], [0.592, 8.653, 8.629], [1.909, 4.868, 10.005], [10.077, 9.801, 9.112], [9.003, 0.377, 9.624], [1.768, 8.098, 11.415], [7.499, 9.299, 11.794], [7.638, 0.006, 8.873], [8.319, 6.181, 11.375], [3.484, 4.156, 17.52], [3.407, 5.007, 6.565], [8.854, 4.558, 8.492], [3.328, 8.708, 11.469], [5.357, 8.448, 6.002], [9.863, 5.794, 10.919], [4.016, 9.436, 6.344], [2.066, 5.449, 15.146], [8.147, 7.855, 5.853], [7.968, 3.675, 6.234], [6.979, 1.038, 6.526], [7.304, 10.127, 7.347], [1.95, 2.712, 12.361], [5.534, 5.698, 9.945], [7.173, 9.72, 13.306], [4.506, 4.257, 7.48], [0.11, 7.644, 7.465], [5.345, 5.358, 8.394], [3.884, 7.404, 13.945], [3.329, 9.028, 7.792], [9.567, 7.525, 5.085], [6.842, 2.643, 6.862], [7.929, 3.303, 10.845], [8.458, 2.565, 13.358], [4.568, 1.14, 13.01], [7.684, 3.592, 12.451], [4.55, 4.612, 10.66], [2.862, 2.983, 13.696], [7.106, 5.812, 10.32], [1.11, 10.382, 13.264], [0.871, 9.19, 12.168], [10.404, 10.138, 17.596], [10.455, 3.669, 24.934], [6.815, 9.483, 19.626], [3.402, 7.872, 21.114], [10.453, 10.359, 23.409], [5.204, 9.241, 23.122], [6.946, 5.376, 21.18], [5.198, 6.851, 20.818], [5.203, 6.519, 22.923], [5.204, 3.99, 23.113], [6.952, 3.67, 24.932], [5.078, 2.999, 19.35], [8.703, 9.244, 23.116], [3.408, 4.119, 19.681], [6.953, 5.108, 23.403], [10.456, 6.475, 24.874], [10.451, 1.226, 24.886], [3.434, 2.651, 21.146], [1.702, 9.24, 23.117], [8.889, 4.697, 19.454], [3.378, 5.382, 21.303], [1.703, 7.767, 24.506], [1.698, 0.152, 19.471], [1.699, 1.562, 20.858], [8.704, 3.994, 23.12], [1.764, 2.858, 19.228], [5.453, 0.432, 19.027], [1.729, 8.138, 19.255], [5.246, 1.586, 20.784], [5.211, 1.268, 22.925], [8.703, 6.522, 22.92], [3.45, 8.915, 24.936], [6.836, 0.197, 21.297], [9.452, 7.586, 18.768], [5.248, 9.705, 15.564], [6.703, 4.285, 19.268], [1.703, 2.52, 24.511], [0.075, 9.376, 19.576], [5.203, 7.768, 24.509], [1.571, 5.316, 19.392], [0.001, 0.16, 21.296], [10.456, 5.106, 23.403], [3.454, 6.473, 24.878], [1.708, 6.517, 22.92], [10.452, 8.917, 24.933], [3.453, 10.354, 23.408], [4.947, 0.547, 16.872], [6.953, 6.476, 24.877], [6.954, 8.918, 24.935], [8.704, 1.274, 22.925], [3.356, 9.338, 19.579], [1.705, 3.987, 23.116], [0.613, 1.753, 16.468], [3.455, 3.667, 24.933], [3.454, 5.105, 23.403], [8.703, 7.772, 24.505], [5.205, 2.522, 24.507], [3.456, 1.225, 24.878], [8.82, 1.458, 20.74], [1.7, 1.267, 22.928], [8.68, 10.287, 19.565], [10.36, 7.894, 21.05], [6.954, 10.36, 23.41], [8.784, 6.507, 20.767], [8.629, 7.063, 15.884], [7.18, 7.869, 20.799], [8.704, 2.521, 24.512], [3.624, 0.133, 21.181], [10.479, 5.368, 21.27], [6.958, 1.227, 24.885], [0.258, 4.184, 17.521], [5.129, 8.326, 19.386], [1.646, 6.785, 20.846], [6.013, 1.788, 15.173], [2.167, 8.032, 16.133], [8.145, 7.456, 17.482], [9.65, 2.106, 18.742], [10.448, 2.754, 20.928], [3.168, 6.784, 15.437], [8.379, 0.747, 14.471], [3.479, 1.58, 15.978], [4.538, 4.087, 15.199], [4.882, 2.564, 14.033], [2.044, 3.348, 16.051], [3.459, 9.961, 17.61], [8.46, 1.15, 16.544], [5.003, 5.488, 19.384], [8.003, 5.195, 12.637], [4.686, 9.51, 13.572], [2.491, 10.079, 14.061], [7.223, 6.2, 18.306], [2.856, 2.655, 11.001], [7.213, 8.995, 17.593], [6.227, 4.083, 17.271], [7.201, 2.628, 20.493], [0.15, 4.014, 19.265], [10.432, 10.416, 14.357], [1.774, 10.303, 16.218], [4.589, 6.269, 16.527]]}, "structure_after_r2SCAN": {"cell_angstrom": [10.5, 10.5, 30.0], "elements": "O O O O O O Si Si O Si Si O Si Si O O O Si O O O O O Si O Si O O O O O O Si O O Si Si Si O Si O O O O Si O O O Si O O Si Si Si O Si O O O Si O Si O O O Si O O O Si O O O Hf O Hf O O Hf O O O O O Hf Hf O O O O O O Hf O Hf O O O O Hf O O O O O O Hf Hf Hf Hf O O Hf O O O Hf Hf O O O Hf O O O Hf Hf Hf O Hf O O O Hf Hf O O Hf O O O O O Hf O O W O O W Tb O O W Tb O O O O Tb O O O O O O W O Tb O", "tags": "01001011010111000000111110000110010111011001010100001110001000111111111121122112221212221211211211112221111212112222212221212222212112111211211111111111111111111111111111", "positions_angstrom": [[6.141, 8.973, 7.359], [0.997, 4.052, 12.236], [9.391, 1.949, 9.119], [10.166, 5.298, 6.313], [1.208, 7.919, 9.924], [6.963, 2.756, 8.472], [8.315, 3.205, 9.277], [10.164, 1.462, 17.302], [1.742, 6.793, 5.541], [4.655, 8.683, 10.426], [8.683, 5.002, 6.919], [8.555, 10.479, 11.14], [0.976, 5.36, 11.26], [5.204, 4.823, 16.608], [5.403, 3.307, 6.514], [3.148, 7.397, 7.718], [1.824, 9.548, 8.042], [3.17, 6.574, 6.313], [3.683, 3.306, 8.491], [4.172, 9.455, 9.108], [5.956, 9.315, 11.204], [6.176, 3.444, 12.922], [8.213, 7.82, 11.576], [3.275, 3.888, 10.001], [4.949, 7.16, 10.157], [0.199, 6.823, 6.063], [8.494, 9.266, 6.635], [4.538, 7.1, 5.585], [6.724, 8.22, 5.064], [1.257, 1.391, 12.496], [1.683, 6.639, 12.014], [7.877, 6.436, 6.698], [0.592, 8.653, 8.629], [1.966, 4.91, 10.002], [10.077, 9.801, 9.112], [9.013, 0.388, 9.612], [1.812, 8.142, 11.416], [7.567, 9.316, 11.779], [7.638, 0.006, 8.873], [8.378, 6.201, 11.348], [3.867, 4.403, 17.462], [3.407, 5.007, 6.565], [8.854, 4.558, 8.492], [3.373, 8.727, 11.448], [5.357, 8.448, 6.002], [9.923, 5.817, 10.891], [4.016, 9.436, 6.344], [2.32, 5.657, 15.135], [8.147, 7.855, 5.853], [7.968, 3.675, 6.234], [6.979, 1.038, 6.526], [7.304, 10.127, 7.347], [2.046, 2.79, 12.395], [5.577, 5.713, 9.94], [7.284, 9.746, 13.292], [4.506, 4.257, 7.48], [0.11, 7.644, 7.465], [5.345, 5.358, 8.394], [4.093, 7.507, 13.828], [3.329, 9.028, 7.792], [9.567, 7.525, 5.085], [6.842, 2.643, 6.862], [7.951, 3.337, 10.836], [8.625, 2.615, 13.303], [4.7, 1.241, 12.976], [7.767, 3.628, 12.456], [4.595, 4.634, 10.661], [2.989, 3.093, 13.7], [7.15, 5.836, 10.301], [1.251, 10.45, 13.27], [0.956, 9.261, 12.182], [10.716, 10.393, 17.56], [10.865, 4.079, 24.865], [7.203, 9.856, 19.572], [3.797, 8.256, 21.058], [10.863, 10.769, 23.34], [5.614, 9.651, 23.052], [7.352, 5.76, 21.08], [5.598, 7.214, 20.738], [5.613, 6.929, 22.853], [5.614, 4.399, 23.043], [7.362, 4.08, 24.862], [5.499, 3.4, 19.321], [9.113, 9.654, 23.047], [3.818, 4.482, 19.605], [7.364, 5.518, 23.333], [10.866, 6.885, 24.805], [10.861, 1.636, 24.817], [3.822, 3.033, 21.066], [2.113, 9.649, 23.048], [9.3, 5.071, 19.361], [3.792, 5.773, 21.209], [2.113, 8.177, 24.437], [2.074, 0.515, 19.406], [2.091, 1.936, 20.783], [9.114, 4.404, 23.051], [2.159, 3.22, 19.148], [5.827, 0.794, 18.936], [2.106, 8.498, 19.202], [5.643, 1.968, 20.71], [5.621, 1.678, 22.856], [9.114, 6.931, 22.85], [3.861, 9.325, 24.867], [7.219, 0.583, 21.224], [9.806, 7.932, 18.762], [5.48, 9.758, 15.537], [7.115, 4.665, 19.147], [2.114, 2.93, 24.442], [0.452, 9.738, 19.559], [5.613, 8.178, 24.44], [1.948, 5.682, 19.304], [0.402, 0.56, 21.236], [10.866, 5.516, 23.334], [3.864, 6.882, 24.809], [2.118, 6.926, 22.851], [10.862, 9.326, 24.864], [3.864, 10.763, 23.339], [5.349, 0.675, 16.787], [7.363, 6.886, 24.808], [7.364, 9.327, 24.866], [9.115, 1.684, 22.856], [3.731, 9.702, 19.543], [2.116, 4.397, 23.047], [0.96, 1.969, 16.41], [3.865, 4.077, 24.864], [3.865, 5.515, 23.334], [9.113, 8.181, 24.435], [5.615, 2.932, 24.438], [3.866, 1.634, 24.808], [9.211, 1.838, 20.667], [2.11, 1.677, 22.859], [9.066, 10.635, 19.537], [10.767, 8.275, 21.022], [7.364, 10.769, 23.341], [9.196, 6.885, 20.72], [9.199, 7.646, 15.812], [7.578, 8.232, 20.704], [9.114, 2.931, 24.442], [4.019, 0.526, 21.113], [10.884, 5.752, 21.203], [7.368, 1.637, 24.816], [0.62, 4.487, 17.434], [5.514, 8.703, 19.332], [2.051, 7.157, 20.781], [6.327, 1.831, 15.1], [2.567, 8.227, 16.151], [8.576, 7.873, 17.394], [10.044, 2.398, 18.677], [10.838, 3.15, 20.84], [3.479, 6.952, 15.385], [8.558, 0.82, 14.455], [3.913, 1.79, 15.789], [4.811, 4.248, 15.124], [5.014, 2.577, 14.101], [2.364, 3.583, 16.014], [3.779, 10.294, 17.563], [8.786, 1.411, 16.502], [5.42, 5.874, 19.275], [8.081, 5.236, 12.62], [4.876, 9.6, 13.522], [2.665, 10.169, 14.012], [7.645, 6.509, 18.008], [2.912, 2.694, 11.014], [7.572, 9.379, 17.536], [6.596, 4.328, 17.173], [7.617, 3.01, 20.397], [0.553, 4.377, 19.18], [10.621, 10.49, 14.407], [2.055, 10.462, 16.181], [4.962, 6.466, 16.39]]}, "notes_on_the_results": {"known_limit": "Where our DFT code holds a lanthanide's 4f shell in the core, it uses pslibrary's PAW files with an added f projector. That projector was set by agreement with VASP, so a repeat in VASP isn't wholly independent. "}, "run_times": ["melt and quench of 2 cells with the learned potential PET-MAD, 64 runs (170 atoms): 2,822 to 5,839 s each on 4 vCPUs (AMD EPYC, Intel Xeon).", "r²SCAN relaxation in our DFT code, 128 runs (170 atoms): 163 to 1,241 s each on 16 vCPUs (AMD EPYC, Intel Xeon).", "HSE06 single point in our DFT code, 3 runs (170 atoms): 606 to 1,069 s each on 16 vCPUs (AMD EPYC, Intel Xeon)."]}